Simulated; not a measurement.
{"formula": "VAl3", "space_group": "I4/mmm", "property": "relaxed structure and ground state", "method": {"name": "LAK", "program": "VASP 6.6.1", "in_general": "The crystal is relaxed with density functional theory in VASP, a plane-wave PAW code, using LAK, a meta-GGA functional, with spin. DFT starts from a learned potential's guess (PET-MAD or PET-OMat) where that lies near the starting structure, and from the starting structure too where the guess goes far. A few collinear magnetic orders are tried wherever a moment survives, and the relaxation keeps the starting symmetry unless such an order lowers it. All this is at 0 K, for perfectly ordered crystals, without zero-point energy, spin–orbit coupling, a Hubbard U or long-range dispersion forces. VASP gives the energies, forces and stresses, and our own optimiser moves the atoms and the cell, with the stress corrected for the finite cutoff."}, "values": {"volume_Å3_per_atom": 14.61, "density_g_per_cm3": 3.75, "formation_energy_eV_per_atom": -0.341, "band_gap_eV": 0.0, "magnetic_order": "none"}, "structure": {"cell": {"a": 3.759, "c": 8.269}, "sites": [["V", "2a", 0, 0, 0], ["Al", "2b", 0, 0, 0.5], ["Al", "4d", 0, 0.5, 0.25]], "relaxed_in": "LAK", "starting_structure": "a calculated one from the Materials Project", "before_relaxation": {"space_group": "I4/mmm", "cell": {"a": 3.741, "c": 8.238}, "sites": [["V", "2a", 0, 0, 0], ["Al", "2b", 0, 0, 0.5], ["Al", "4d", 0, 0.5, 0.25]]}}, "notes_on_the_results": {"notes": ["Relaxed VAl₃: space group I4/mmm, 4 atoms in the primitive cell, 14.61 Å³ per atom, 3.75 g/cm³", "Neighbours: V has 12 Al (4 at 2.66 and 8 at 2.79 Å) [cuboctahedron]. Al1 has 4 V at 2.66 Å and 8 Al at 2.79 Å [cuboctahedron]. Al2 has 8 Al (4 at 2.66 and 4 at 2.79 Å) and 4 V at 2.79 Å [cuboctahedron]. The shortest V–V distance is 3.76 Å.", "Formation energy: −0.341 eV per atom, from bcc V (space group Im-3m, antiferromagnetic in LAK, unlike the real metal) and fcc Al (space group Fm-3m).", "Magnetism: no moments. No lower state came from starting with parallel spins.", "Band gap (LAK): none, as the valence and conduction bands overlap, by at least 0.10 eV. The density of states at the Fermi level, averaged over about 0.1 eV, is 0.16 per eV per atom."]}, "run_times": {"this_calculation": ["VASP, LAK single point, 3 runs (4 atoms, light settings): from 31 s (400 k-points) to 63 s (400 k-points, spin-polarised) on 4 vCPUs (AMD EPYC), summing to 2.2 min.", "The learned potential PET-OMat, finite-difference Hessian to precondition DFT's relaxation, 3 runs (4 atoms): 11 to 13 s each on 4 vCPUs (AMD EPYC), summing to 37 s.", "VASP, LAK relaxation, 2 runs (4 atoms, 3 steps): 82 s (144 k-points) and 1.7 min (400 k-points) on 4 vCPUs (AMD EPYC).", "VASP, LAK relaxation (4 atoms, 2,025 k-points, 3 steps): 2.8 min on 16 vCPUs (AMD EPYC).", "VASP, LAK single point with band energies (4 atoms, 864 k-points, bands at 794 k-points): 8.4 min on 4 vCPUs (AMD EPYC).", "Together these used 1.7 vCPU-hours."]}}